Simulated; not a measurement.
{"formula": "BaHgGa2Cl8", "space_group": "R-3", "property": "orbital make-up of the electronic states", "method": {"name": "r²SCAN+rVV10, with Löwdin's projections of the states", "program": "our DFT code", "known_error": "In our tests on 61 crystals, our DFT code and VASP agreed within 0.05 eV on a centre and 1 point on a share nine times in ten, but another choice of orbitals often changes a share by 10 to 60% of itself, and typically moves a centre by 0.1 eV, or by 0.3 for an early metal's d and 0.7 for a metal's p."}, "notes": ["Our DFT code projects the states on free atoms' orbitals, made orthogonal by Löwdin's method, and our own script averages over energy, so counts and shares are approximate.", "A shell's centre is the mean energy of the middle 80% of its filled states, over all its element's atoms, and its marks are the means around their 10% and 90% points. Its count includes its share of the bonds, so a formally empty shell has one too.", "Energies are from the valence-band top, and states are counted down to −17 eV. A shell may have gaps between its marks, so its centre is a mean and needn't be a level. Weight in a distant band can pull a mark far out, and the centre too.", "The shares of the highest filled and the lowest empty state are means over any states that are degenerate with them. Those within 0.3 eV can differ, since a flatter band nearby can outweigh that state.", "The empty d shell of Ba is projected on for the shares, and not for the counts.", "The d shell of Ba is wide enough to take in part of the neighbours' states, so its weight in the filled states can be too high.", "These states are calculated without spin–orbit coupling, which would split Ba 5p and Hg 5d.", "The remaining notes are on the crystal's structure and ground state.", "The gap of a halide in r²SCAN+rVV10 is typically 25 to 35% too narrow, by our tests."], "caution": "Some of these results are doubtful; see the notes after them.", "structure": {"cell": {"a": 6.661, "c": 27.586}, "sites": [["Ba", "3a", 0, 0, 0], ["Hg", "3b", 0, 0, 0.5], ["Ga", "6c", 0, 0, 0.2395], ["Cl", "6c", 0, 0, 0.1625], ["Cl", "18f", 0.0059, 0.3924, 0.9382]], "relaxed_in": "r²SCAN+rVV10", "starting_structure": "a calculated one from the Alexandria database"}, "values": {"filled_shells": {"Ba 5p": {"electrons_per_atom": 6.0, "centre_eV": -13.15, "lower_mark_eV": -13.4, "upper_mark_eV": -13.1}, "Hg 5d": {"electrons_per_atom": 10.0, "centre_eV": -3.85, "lower_mark_eV": -4.0, "upper_mark_eV": -3.5}, "Ga 4s": {"electrons_per_atom": 0.8, "centre_eV": -9.74, "lower_mark_eV": -16.6, "upper_mark_eV": -7.1}, "Ga 4p": {"electrons_per_atom": 1.5, "centre_eV": null, "lower_mark_eV": null, "upper_mark_eV": -4.0}, "Cl 3p": {"electrons_per_atom": 5.5, "centre_eV": -3.49, "lower_mark_eV": -5.5, "upper_mark_eV": -2.3}}, "shares_within_0.3_eV_of_the_valence_band_top_percent": {"Cl 3p": 13, "the rest": 86}, "shares_within_0.3_eV_of_the_conduction_band_bottom_percent": {"Ga 4s": 38, "Cl 3p": 24, "Ba 5d": 23, "Ga 4p": 1, "the rest": 14}, "shares_of_the_highest_filled_state_percent": {"Cl 3p": 14, "the rest": 85}, "shares_of_the_lowest_empty_state_percent": {"Ga 4s": 36, "Cl 3p": 23, "Ba 5d": 1, "the rest": 39}}, "ground_state": {"method": "r²SCAN+rVV10", "program": "our DFT code", "energy_above_hull_meV_per_atom": 74, "magnetic_order": "none"}, "notes_on_the_results": {"notes": ["Part of Ga 4p lies far down, among the s bands, which pull its lower mark down to −16.6 eV, and can pull its centre too, which comes out at −8.83 eV, so neither is given as a value.", "The highest energy at which Ba 5p holds most of the states is −13.12 eV, and the next band begins 5.80 eV above that.", "The rest of the states lies in shells that aren't named, such as most elements' outer s, or in no orbital, as between the atoms. At the valence-band top it is so large that the named shells are a poor description. Most metals' empty p shells aren't projected on, so their neighbours' counts and shares take in part of that weight.", "The remaining notes are on the crystal's structure and ground state.", "The crystal's relaxation moved far from the starting structure.", "The crystal's strongest bonds, judged by their lengths, formed layers before its relaxation, and now form a three-dimensional network."]}, "run_times": {"this_property": ["Our DFT code, r²SCAN+rVV10 single point with density of states, 2 runs (12 atoms, 5×5×5 k-mesh, 10×10×10 k-mesh for the density of states): 25 to 40 s each on 16 vCPUs.", "Of these, the runs added for the analysis of the shells (methods run: r²SCAN+rVV10) used 11 vCPU-minutes.", "Of these, the runs added for the analysis of the band edges (methods run: r²SCAN+rVV10) used 6.7 vCPU-minutes.", "A calculation may also rest on runs that weren't added for it."]}}